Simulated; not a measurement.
{"formula": "PuVCl5", "space_group": "P2_1/m", "property": "effective masses", "method": {"name": "r²SCAN+U+rVV10 without spin–orbit coupling or phonons, as the bare bands' conductivity masses, averaged over each edge's carriers at 300 K", "program": "The DFT code and BoltzTraP2 26.3.1"}, "notes": ["A carrier's mass is the harmonic mean over directions.", "The distance to the next band is the least at one k-point, among the states within 0.1 eV of the edge.", "The moments are held in their order, which a real crystal may have lost at 300 K. Another order, even of nearly the same energy, can halve or double a heavy mass.", "Values are capped at 50 mₑ. A heavier mass is only rough, and the interpolation's noise can make it far too light.", "These masses can depend strongly on the U, and with the same U two codes differed by a quarter in one of our tests. Real carriers in such a crystal may hop as small polarons, which are left out.", "In reality an actinide's 5f bands are much changed by spin–orbit coupling and by correlation, which are left out, so the figures for any edge that is made of them are only a rough guide.", "The remaining notes are on the crystal's structure and ground state.", "A partly filled 5f shell has several states in r²SCAN, and a calculation can end in one that is up to 0.1 eV per atom above the lowest, with another gap and another ranking of the magnetic orders.", "r²SCAN puts the filled 5f levels of plutonium too high and the empty ones too low, so the real gap may be much wider than r²SCAN's, as it was by 1.5 to 2 eV in our tests of three dioxides.", "r²SCAN+U+rVV10 can choose the wrong magnetic order, or give one to a crystal that really has none."], "caution": "Some of these results are doubtful; see the notes after them.", "structure": {"cell": {"a": 6.97, "b": 3.819, "c": 13.55, "beta": 94.33}, "sites": [["Pu", "2e", 0.1551, 0.25, 0.1453], ["V", "2e", 0.6056, 0.25, 0.6008], ["Cl", "2e", 0.1191, 0.25, 0.9236], ["Cl", "2e", 0.2868, 0.25, 0.5052], ["Cl", "2e", 0.4937, 0.25, 0.2937], ["Cl", "2e", 0.603, 0.25, 0.9103], ["Cl", "2e", 0.9184, 0.25, 0.7026]], "relaxed_in": "r²SCAN+U+rVV10 (U = 1 eV on V)", "starting_structure": "a calculated one from the Alexandria database"}, "values": {"electron_mass_mₑ": 30, "electron_masses_by_direction_mₑ": {"along b": 10, "across that direction": "over 50"}, "electron_mass_within_layers_mₑ": 20, "electron_density_of_states_mass_mₑ": 17, "effective_density_of_conduction_states_at_300_K_per_cm3": 1.8e+21, "distance_to_the_next_conduction_band_of_its_spin_eV": 0.0, "hole_mass_mₑ": 9.2, "hole_masses_by_direction_mₑ": {"along b": 3.1, "along a": "over 50", "normal to the ab plane": "over 50"}, "hole_mass_within_layers_mₑ": 6.2, "hole_density_of_states_mass_mₑ": 8.0, "effective_density_of_valence_states_at_300_K_per_cm3": 5.6e+20, "distance_to_the_next_valence_band_of_its_spin_eV": 0.0}, "ground_state": {"method": "r²SCAN+U+rVV10", "program": "dft", "energy_above_hull_meV_per_atom": 49, "magnetic_order": "antiferromagnetic"}, "notes_on_the_results": {"notes": ["Electrons: 10.2 mₑ along b and over 4100 across that direction, with a harmonic mean of 30.5. Within the layers the mass runs from 10.2 mₑ along b to over 4100 along [101], with a harmonic mean of 20.4, or 16.9 with the heavier counted as 50. Their density-of-states mass, with all bands and valleys, is 17.0 mₑ. At the edge's own wavevector, the next band of its spin lies 0.02 eV higher. Among the states within 0.1 eV of the edge, that vertical distance falls to zero.", "Holes: 3.08 mₑ along b, 390 along a and 1800 normal to the ab plane, with a harmonic mean of 9.17. Within the layers the mass runs from 3.08 mₑ along b to 1200 along [101], with a harmonic mean of 6.15, or 5.81 with the heavier counted as 50. Their density-of-states mass, with all bands and valleys, is 7.96 mₑ. At the edge's own wavevector, the next band of its spin lies 0.03 eV lower. Among the states within 0.1 eV of the edge, that vertical distance falls to zero.", "The gap of these bands, 0.64 eV, is well under HSE06's, 2.27, so their edges may be other states than the real ones, or have other shapes.", "The magnetic cell is twice as large as the crystal's primitive cell. That folds the bands, so the next band can be the same one, brought from another wavevector.", "The remaining notes are on the crystal's structure and ground state.", "The ground state's moments on plutonium are the spins alone, without the orbital moments that spin–orbit coupling brings. The real moments on plutonium, and their order, may be quite different, or they may vanish."], "on_the_method": {"known_error": "We have no test on magnets or on bands as narrow as its electrons' and holes', whose masses depend strongly on the functional and the U, and whose real carriers often hop as small polarons."}}, "run_times": {"this_property": ["r²SCAN+U+rVV10 single point with band energies, 5 runs (28 atoms, 56 k-points, spin-polarised): from 1.8 min (bands at 28 k-points) to 13 min (bands at 320 k-points) on 16 vCPUs, summing to 37 min.", "BoltzTraP2, band interpolation and Boltzmann transport (28 atoms, 28 bands, 148 irreducible k-points): 4 s on 4 vCPUs (AMD EPYC).", "Together these used 9.9 vCPU-hours."]}}